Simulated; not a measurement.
{"formula": "Cu3B6O12·H2O", "space_group": "Fdd2", "property": "relaxed structure and formation energy", "method": {"name": "r²SCAN+U (U = 3 eV on Cu)", "program": "dft", "known_error": "On oxides, oxysalts and halides of mono- and divalent Cu in our tests, each left out of the fit of its elements' energies, it missed measured formation enthalpies by 0.02 eV per atom on average. Its competing phases and elements may have used any of our builds. Put on one zero, their energies agreed within 0.13 meV per atom in nine of ten, but about one magnetic run in fifty ended in another state."}, "notes": ["A learned potential took the relaxation's first steps, and DFT finished it. No distortion of lower symmetry was looked for, except any that an order of spins or orbitals brings, so the crystal may be unstable against one.", "The hull is built from a list of measured and predicted phases of these elements, in the same method. Most of those were relaxed by a learned potential and then loosely by DFT, which in a few left the potential's cell as it was.", "The energies of the metals with a U, and of O₂, F₂ and Cl₂, each have a shift that is fitted to measured formation enthalpies.", "A label such as Cu1 counts that element's sites, in the structure's order.", "Our list of phases has no other structure of this formula, so none was compared.", "In our tests on ten oxides and oxychlorides of divalent Cu, the gap in r²SCAN with a U missed measured ones by 0.4 eV on average, and was from 1.0 too narrow to 0.4 too wide.", "r²SCAN+U can choose the wrong magnetic order, or give one to a crystal that really has none."], "caution": "Some of these results are doubtful; see the notes after them.", "values": {"formation_energy_eV_per_atom": -2.024, "energy_above_hull_meV_per_atom": 21, "band_gap_eV": 2.25, "gap_is_direct": false, "least_direct_gap_eV": 2.26, "density_g_per_cm3": 4.09, "volume_Å3_per_atom": 7.88, "magnetic_order": "ferrimagnetic", "kind_of_order_is_decided_in_this_method": false, "net_moment_μB_per_formula_unit": 2.0, "dimensions_of_bonding": 3, "is_polar": true, "nearest_neighbours_Å": {"H–O": 0.96, "B–O": 1.46, "Cu–O": 1.91}, "neighbours": {"Cu1": "5 O (2 at 2.02, 2 at 2.04 and 1 at 2.13 Å) [CuO₅ square pyramid; 2 more O at 2.85 Å]", "Cu2": "4 O at 1.91 to 1.99 Å [CuO₄ square, angles 86 to 94°]", "H": "1 O at 0.96 Å, facing 1 O at 2.00 Å (O–H···O 113°)", "B1, B2 and B3": "4 O at 1.46 to 1.49 Å", "O1": "2 H at 0.96 Å (112° apart) and 1 Cu at 2.13 Å", "O2, O3, O4, O5, O6 and O7": "2 B at 1.46 to 1.49 Å (114 to 124° apart) and 1 Cu at 1.91 to 2.04 Å"}, "shortest_distances_of_other_pairs_Å": {"Cu–Cu": 3.53}, "lowest_mixture_of_other_formulas": [{"formula": "CuB2O4", "space_group": "I-42d", "share_of_atoms": 0.875, "formation_energy_eV_per_atom": -2.182, "structure_is_from": "the Materials Project"}, {"formula": "H2O", "space_group": "Cmc2_1", "share_of_atoms": 0.125, "formation_energy_eV_per_atom": -1.094, "structure_is_from": "the Materials Project"}], "energy_above_that_mixture_meV_per_atom": 21}, "structure": {"cell": {"a": 16.151, "b": 16.573, "c": 5.649}, "sites": [["Cu", "8a", 0, 0, 0], ["Cu", "16b", 0.0903, 0.1717, 0.611], ["H", "16b", 0.0241, 0.0419, 0.4727], ["B", "16b", 0.0173, 0.3322, 0.6805], ["B", "16b", 0.0833, 0.2706, 0.0402], ["B", "16b", 0.122, 0.3776, 0.3601], ["O", "8a", 0, 0, 0.3778], ["O", "16b", 0.0026, 0.2488, 0.6066], ["O", "16b", 0.0416, 0.3855, 0.4806], ["O", "16b", 0.0606, 0.1376, 0.2838], ["O", "16b", 0.0824, 0.3332, 0.8589], ["O", "16b", 0.1156, 0.0488, 0.99], ["O", "16b", 0.1216, 0.1963, 0.9416]], "relaxed_in": "r²SCAN+U (U = 3 eV on Cu)", "before_relaxation": {"source": "a calculated one from the Materials Project", "space_group": "Fdd2", "cell": {"a": 16.31, "b": 16.698, "c": 5.69}, "sites": [["Cu", "8a", 0, 0, 0], ["Cu", "16b", 0.0891, 0.1709, 0.6111], ["H", "16b", 0.0224, 0.0432, 0.473], ["B", "16b", 0.0177, 0.3321, 0.6796], ["B", "16b", 0.0835, 0.2703, 0.0396], ["B", "16b", 0.1224, 0.377, 0.3596], ["O", "8a", 0, 0, 0.378], ["O", "16b", 0.0022, 0.2489, 0.6065], ["O", "16b", 0.042, 0.3846, 0.4785], ["O", "16b", 0.0599, 0.1368, 0.2822], ["O", "16b", 0.0824, 0.3327, 0.858], ["O", "16b", 0.1161, 0.0482, 0.9902], ["O", "16b", 0.1212, 0.1957, 0.9417]]}}, "notes_on_the_results": {"notes": ["Through its 5 O, Cu1 shares corners with 8 B. Through its 4 O, Cu2 shares corners with 8 B. Through its 4 O, each B shares corners with 4 Cu and 4 B (B–O–B 114 to 124°).", "The formation energy is relative to Cu's fitted energy, H₂ molecules, α-rhombohedral B and O₂'s fitted energy.", "The relaxed crystal is itself among the listed phases, one from the Materials Project, and the Materials Project or the COD lists a sample in its space group.", "The magnetic order is undecided, since the lowest states are too close to rank with confidence.", "The gap depends on the order: in r²SCAN+U and on the same k-points, another state, with opposed spins and no net moment, has a gap that is 0.09 eV wider.", "Occupations of the d shells' natural orbitals, out of 1 for each spin, with U = 3 eV on Cu: Cu1, majority 1.00 × 3, 0.99 × 2 and minority 1.00 × 3, 0.99, 0.30; Cu2, majority 1.00 × 3, 0.99, 0.98 and minority 1.00 × 3, 0.98, 0.32.", "The electrons with a U may settle in several states, and this is the lowest that a search found in this cell.", "The band gap is indirect, from a point near k = (1, 1, 0.22) to the zone-boundary point k = (1, 0, 0). Both edges of the gap belong to the majority spin. The least direct gap within one spin lies at a point near k = (1, 1, 0.22). Here k is in the reciprocal axes of the conventional cell."]}, "run_times": {"relaxation_and_ground_state": ["The learned potential PET-MAD, first guess at the structure, which DFT may not use (48 atoms): 21 s on 4 vCPUs (AMD EPYC).", "r²SCAN+U single point, 24 runs (spin-polarised): from 13 s (48 atoms, 24 k-points, light settings) to 1.8 min (48 atoms, 160 k-points) on 16 vCPUs (AMD EPYC), summing to 11 min.", "r²SCAN+U single point (48 atoms, 24 k-points, light settings): 23 s on 4 vCPUs (AMD EPYC).", "r²SCAN+U search for the lowest filling of the orbitals, 2 runs (48 atoms, 12 k-points, spin-polarised, light settings): 55 s to 4.5 min each on 4 vCPUs (AMD EPYC).", "r²SCAN+U relaxation (48 atoms, 24 k-points, spin-polarised, 5 steps): 37 s on 16 vCPUs (AMD EPYC).", "r²SCAN+U single point with band energies, 2 runs (48 atoms, 160 k-points, spin-polarised): 93 s (bands at 20 k-points) and 2.1 min (bands at 64 k-points) on 16 vCPUs (AMD EPYC).", "Together these used 4.5 vCPU-hours."]}}